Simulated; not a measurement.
{"formula": "ScInTeO6", "space_group": "P-31c", "property": "spin–orbit splittings at the band edges", "method": {"name": "r²SCAN with spin–orbit coupling", "program": "dft", "known_error": "In our tests on 11 semiconductors with no atom heavier than tellurium, r²SCAN's split-off energies were typically 5% under the measured ones (in Carrier and Wei, arXiv:cond-mat/0403409), while its gaps are usually too narrow, and its spin splittings have had only one test against measurement (Sakano et al., arXiv:1205.3005)."}, "notes": ["The bands, and so the gap, were made self-consistent with spin–orbit coupling, with no atom moved.", "The crystal has an inversion, which with time reversal keeps every level twofold, so no band's spins are split.", "Coordinates of k are in the reciprocal axes of the conventional cell.", "The remaining notes are on the crystal's structure and ground state.", "The gap in r²SCAN is typically 20 to 30% too narrow, by our tests."], "values": {"r²SCAN_gap_without_the_coupling_eV": 2.65, "r²SCAN_gap_with_the_coupling_eV": 2.66, "valence_top_at": "near k = (0.43, −0.19, 0.31)", "conduction_bottom_at": "Γ", "valence_spin_splitting_meV": 0, "valence_spin_splitting_coefficient_α_eV_Å": 0, "conduction_spin_splitting_meV": 0, "conduction_spin_splitting_coefficient_α_eV_Å": 0}, "structure": {"cell": {"a": 5.261, "c": 9.054}, "sites": [["Sc", "2c", "1/3", "2/3", 0.25], ["In", "2b", 0, 0, 0], ["Te", "2d", "2/3", "1/3", 0.25], ["O", "12i", 0.0244, 0.363, 0.633]], "relaxed_in": "r²SCAN", "starting_structure": "a calculated one from the Alexandria database"}, "ground_state": {"method": "r²SCAN", "program": "dft", "energy_above_hull_meV_per_atom": 72, "magnetic_order": "none"}, "notes_on_the_results": {"notes": ["Without the coupling, neither edge is a threefold level that lies clear of the other bands, so no split-off energy is given."]}, "run_times": {"this_property": ["r²SCAN+SOC single point with band energies (18 atoms, 48 k-points, with a search for the band edges over many further k-points): 12 s on 16 vCPUs (AMD EPYC)."]}}